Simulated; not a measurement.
{"formula": "LiSr2AlSi2", "space_group": "Ibam", "property": "optical response and colour of a metal", "method": {"name": "r²SCAN", "program": "dft", "known_error": "In our tests on 21 metals, its reflectance near 633 nm missed the measured one by 4 percentage points in the median, but by 19 to 28 in copper, TiN and AuAl₂, and in an earlier test by 38 in VN."}, "notes": ["The spectrum is that of independent particles, without local fields or spin–orbit coupling. The free electrons' damping isn't calculated, but taken as 0.1 eV. The transitions between bands are smeared by 0.1 eV, and their lifetimes, which would smooth peaks and dips, are left out.", "A reflectance is a flat surface's at normal incidence, and the colour is that of its mirror reflection in daylight. They and ε are means over polarisations. The film is free-standing and has that mean ε, and the sunlight is AM1.5G. The sphere is far smaller than the wavelength, and a value for a range is a mean over photon energy."], "caution": "Some of these results are doubtful; see the notes after them.", "values": {"unscreened_plasma_energy_of_free_electrons_eV": null, "polarisation_of_plasmon_and_onset": "none, as they are those of the mean ε", "lowest_plasmon_eV": null, "interband_onset_eV": null, "reflectance_percent": {"450 nm": 51, "550 nm": 45, "633 nm": 44, "650 nm": 44}, "permittivity_at_633_nm": {"ε1": 16, "ε2": 14}, "interband_ε2": {"0.5 eV": 4.6, "0.75 eV": 5.5, "1 eV": 5.1, "1.25 eV": 5.6, "1.5 eV": 7.3, "2 eV": 14, "3 eV": 19, "5 eV": 6.8}, "colour_CIELAB": {"L*": 73, "a*": 0, "b*": -6, "C*": 6}, "sunlight_absorbed_by_an_opaque_piece_percent": 57, "daylight_through_a_10_nm_film_percent": 25, "width_of_hyperbolic_range_eV": 0.0, "absorption_of_a_small_sphere_in_water_um2_per_um3": {"400 to 700 nm": 9.1, "700 to 1350 nm": 2.1}, "mean_interband_ε2_from_800_to_2500_nm": 5.7}, "structure": {"cell": {"a": 6.309, "b": 14.424, "c": 6.295}, "sites": [["Li", "4a", 0, 0, 0.25], ["Sr", "8j", 0.2385, 0.163, 0], ["Al", "4b", 0.5, 0, 0.25], ["Si", "8j", 0.2309, 0.3981, 0]], "relaxed_in": "r²SCAN", "starting_structure": "a calculated one from the Alexandria database"}, "ground_state": {"method": "r²SCAN", "program": "dft", "energy_above_hull_meV_per_atom": 0, "magnetic_order": "none"}, "notes_on_the_results": {"notes": ["In this method it is a semimetal, whose few free carriers depend on how the Fermi level is smeared. Their plasma energy comes out about 0.6 eV (0.7 along a, 0.3 along b and 0.8 along c), which is too rough to count as a value, and the plasmon gets none either.", "Up to 8 eV, the mean ε₂ of the transitions between bands has a local peak of 22 at 2.6 eV. It is already over 1 at 0.3 eV, the lowest energy that is looked at, so no onset is given.", "At 633 nm, depending on the polarisation, it reflects 42% along a, 46% along b and 44% along c, a contrast of 4 points.", "The absorption of a small sphere of it in water has no strong, clear peak between 0.5 and 5 eV, but rises to 75 μm² per μm³ by 5 eV. The sphere's plasmon needs ε₁ near −3.5 and a small ε₂.", "From 3.58 eV to 4.14 eV, ε₁ is negative for one polarisation and positive for another, and that is the widest of several such stretches. But to count as hyperbolic it has to be larger in size than ε₂ in both, and no such range is 0.05 eV wide. Within that stretch it comes nearest at 3.88 eV, where ε is 2.7 + 12i along a, 0.63 + 12i along b and −3.6 + 16i along c.", "The remaining notes are on the crystal's structure and ground state.", "The ground state's bands, in r²SCAN, touch or overlap only slightly, and that functional can close a real gap."]}, "run_times": {"this_property": ["r²SCAN single point with independent-particle optics (12 atoms, 200 k-points, 100-point k-mesh for the optics, 135 bands, k·p interpolation between the k-points): 99 s on 4 vCPUs (Intel Xeon)."]}}